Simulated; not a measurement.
{"formula": "Ta2Pt3Se8", "space_group": "Pbam", "property": "point defect", "of": {"defect": "N on Se's site", "site": ["Se", "4g", 0.0308, 0.8418, 0]}, "method": {"name": "r²SCAN supercell at one k-point, searched from several starting structures in PBEsol, corrected for its size, and set against HSE06's band edges", "program": "VASP 6.6.1, with our DFT code for the band edges and the permittivity, and pydefect 0.10.1 for the correction", "known_error": "Twenty-four acceptors' levels were 0.26 eV from measured ones on average, and mostly too deep; formation energies were 0.5 eV off for Schottky and Frenkel pairs, nearly all in halides, and a like calculation of neutral oxygen vacancies was 0.8 eV off."}, "notes": ["N₂ is taken as no richer than at 1000 K and 1 bar, and all else is at 0 K.", "Only the nearest neighbours are listed, so longer bonds may be left out."], "structure": {"cell": {"a": 11.07, "b": 15.297, "c": 3.587}, "sites": [["Pt", "2a", 0, 0, 0], ["Pt", "4g", 0.1441, 0.2778, 0], ["Ta", "4h", 0.2006, 0.8749, 0.5], ["Se", "4g", 0.0308, 0.8418, 0], ["Se", "4g", 0.2216, 0.9996, 0], ["Se", "4h", 0.0667, 0.3747, 0.5], ["Se", "4h", 0.2347, 0.7085, 0.5]], "relaxed_in": "r²SCAN", "starting_structure": "a calculated one from the Materials Project"}, "values": {"host_band_gap_eV": 1.17, "stable_charges": [1, -1], "transition_levels": [{"charges": "+1/-1", "above_valence_band_eV": 0.23, "below_conduction_band_eV": 0.94}], "formation_energy_with_fermi_level_at_valence_band_top_eV": {"+1": 2.63, "-1": 3.09}, "formation_energy_with_fermi_level_in_mid_gap_eV": 2.5, "growth_for_these_energies": {"favours_the_defect": "most", "chemical_potentials_from_elements_at_0_K_eV": {"N": -1.03, "Se": -0.59}, "in_equilibrium_with": ["N₂ gas at 1000 K and 1 bar", "solid TaPt₃ from the Materials Project", "solid TaNSe from our own calculations"]}}, "ground_state": {"method": "r²SCAN", "program": "our DFT code", "energy_above_hull_meV_per_atom": 0, "magnetic_order": "none"}, "notes_on_the_results": {"notes": ["Charges from +1 to −1 were calculated, in a supercell of 78 atoms whose images lie 10.8 Å apart. There, at one mean-value k-point, away from Γ, VASP relaxed twelve defect structures with PBEsol, and then, with r²SCAN, the best at each charge that the defect held. A relaxation stops, often at its first step in the second functional, once it is predicted to gain under 4 meV more in the first or 8 meV in the second, and that gain is counted. One that runs out of steps may have up to 50 meV left. The size correction (after Kumagai and Oba) uses a static permittivity of 11.7 to 18.6 by axis. Of three sites it is on the one that is lowest at a charge of −1, by 0.37 and 0.37 eV in PBEsol. Its other charges were started only there, and on another site its levels may differ. Of the four sites that Se has, only three were calculated.", "Aligned by the mean electrostatic potential, HSE06's valence-band top lies 0.25 eV below r²SCAN's, and its conduction-band bottom 0.06 eV above r²SCAN's, whose gap is 0.86 eV with the supercell's settings. These values leave out spin–orbit coupling, which narrows the ground state's gap by 0.05 eV. Unless it is said below, a deep level stays put while those edges move, so its depth changes by that edge's shift.", "The level (+1/−1) takes more than one electron at once (negative U), and there the charge 0 lies 0.15 eV higher by a hydrogen-like estimate.", "At a charge of −1, it has 2 Ta at 2.00 Å and 1 Pt at 2.11 Å, where Se had 2 Pt at 2.44 to 2.66 Å and 2 Ta at 2.65 Å (of which 1 Pt is now 3.46 Å away), and lies 0.7 Å off the site. At a charge of +1, it has 2 Ta at 2.06 Å, 1 Pt at 2.11 Å and 1 Se at 2.14 Å, where Se had 2 Pt at 2.44 to 2.66 Å and 2 Ta at 2.65 Å (of which 1 Pt is now 4.05 Å away), and lies 1.3 Å off the site.", "The remaining notes are on the crystal's structure and ground state.", "At its size, the gap in r²SCAN is typically 20 to 40% too narrow, by our tests, and can be under half the real one."]}, "run_times": {"this_property": ["Our DFT code, r²SCAN single point (26 atoms, 20 k-points): 24 s on 4 vCPUs (AMD EPYC).", "Our DFT code, HSE06 single point with band energies (26 atoms, 24 k-points, bands at 2 k-points): 5.2 min on 32 vCPUs (AMD EPYC).", "Our DFT code, HSE06 single point (26 atoms, 24 k-points): 4.2 min on 32 vCPUs (AMD EPYC).", "Our DFT code, r²SCAN single point with band energies (26 atoms, 32 k-points, bands at 4 k-points): 42 s on 4 vCPUs (AMD EPYC).", "Our DFT code, r²SCAN DFPT Γ-point phonons, permittivity and Born charges with their ground state (26 atoms, 40 k-points, further k-points of its own for the field's response): 15 s on one H100 GPU.", "pydefect, finite-size charge corrections, 11 runs: 2 to 3 s each on 4 vCPUs, summing to 27 s.", "Its runs, timed or not, include those on the perfect crystal, and any on an element, but not those behind its hull of competing phases."]}}